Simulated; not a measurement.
{"formula": "V5Co", "space_group": "Cmmm", "property": "optical response and colour of a metal", "method": {"name": "r²SCAN", "program": "dft", "known_error": "In our tests on 21 metals, its reflectance near 633 nm missed the measured one by 4 percentage points in the median, but by 19 to 28 in copper, TiN and AuAl₂, and in an earlier test by 38 in VN."}, "notes": ["The spectrum is that of independent particles, without local fields or spin–orbit coupling. The free electrons' damping isn't calculated, but taken as 0.1 eV. The transitions between bands are smeared by 0.1 eV, and their lifetimes, which would smooth peaks and dips, are left out.", "A reflectance is a flat surface's at normal incidence, and the colour is that of its mirror reflection in daylight. They and ε are means over polarisations. The film is free-standing and has that mean ε, and the sunlight is AM1.5G. The sphere is far smaller than the wavelength, and a value for a range is a mean over photon energy. The dip is the lowest clear local minimum from 390 to 750 nm, and its place is only rough.", "These are the figures of the magnetic order that is given, and can change much with that order. The plasma energy and colour can be far off if the moments are false.", "The lowest plasmon is taken as the first energy at which ε₁ rises through zero with an ε₂ under 2, or under 5 if that zero is sharp. The strongest peak of energy loss can lie far higher. Over 8 eV ε₁ often grazes zero, so the plasmon can be many eV wide, and another zero could have counted. Its energy hasn't been tested against measurement.", "The remaining notes are on the crystal's structure and ground state.", "r²SCAN puts the magnetic metals Cr, Fe and Co too low in energy beside many of their compounds, so one that has been made can seem unstable, most of all where that element is among its competing phases.", "r²SCAN can give a metal moments that are too large, or that the real one lacks, and can choose the wrong order."], "caution": "The crystal's structure or ground state is in some doubt; see the notes after the results.", "values": {"unscreened_plasma_energy_of_free_electrons_eV": 5.21, "least_unscreened_plasma_energy_over_polarisations_eV": 4.74, "polarisation_of_plasmon_and_onset": "along c", "lowest_plasmon_eV": 10.74, "interband_onset_eV": null, "reflectance_percent": {"450 nm": 54, "550 nm": 58, "633 nm": 61, "650 nm": 62}, "permittivity_at_633_nm": {"ε1": -4.1, "ε2": 27}, "dip_in_reflectance": {"wavelength_nm": 460, "reflectance_percent": 53}, "interband_ε2": {"0.5 eV": 94, "0.75 eV": 63, "1 eV": 46, "1.25 eV": 37, "1.5 eV": 34, "2 eV": 26, "3 eV": 24, "5 eV": 9.0}, "plasmonic_quality_−ε1/ε2_at_633_nm": 0.15, "colour_CIELAB": {"L*": 81, "a*": 1, "b*": 4, "C*": 4}, "sunlight_absorbed_by_an_opaque_piece_percent": 35, "daylight_through_a_10_nm_film_percent": 17, "width_of_hyperbolic_range_eV": 0.0, "absorption_of_a_small_sphere_in_water_um2_per_um3": {"400 to 700 nm": 11, "700 to 1350 nm": 3.8}, "mean_interband_ε2_from_800_to_2500_nm": 51}, "structure": {"cell": {"a": 4.219, "b": 12.23, "c": 2.949}, "sites": [["V", "2a", 0, 0, 0], ["V", "4i", 0, 0.3349, 0], ["V", "4j", 0, 0.1651, 0.5], ["Co", "2c", 0.5, 0, 0.5]], "relaxed_in": "r²SCAN", "starting_structure": "a calculated one from the Alexandria database"}, "ground_state": {"method": "r²SCAN", "program": "dft", "energy_above_hull_meV_per_atom": 30, "magnetic_order": "ferrimagnetic"}, "notes_on_the_results": {"notes": ["The free electrons' plasma energy is 5.21 eV (5.2 along a, 4.7 along b and 5.7 along c). The plasmon is given for light polarised along c, where the crystal conducts best. That polarisation's ε₁ first rises through zero at 2.73 eV, but with an ε₂ of 20 that is too damped to count as a plasmon. The lowest zero that is sharp, or has little loss, is the plasmon at 10.74 eV.", "Up to 8 eV, the mean ε₂ of the transitions between bands has a local peak of 4.5 at 7.4 eV. For light polarised along c, the ε₂ of the transitions between bands is already over 1 at 0.3 eV, the lowest energy that is looked at, so no onset is given. A clear window, in which it stays under 1 just above the plasmon, is looked for only where the plasmon lies under 5 eV.", "At 633 nm, depending on the polarisation, it reflects 58% along a, 62% along b and 63% along c, a contrast of 5 points.", "The absorption of a small sphere of it in water has no strong, clear peak between 0.5 and 5 eV, but rises to 39 μm² per μm³ by 5 eV. The sphere's plasmon needs ε₁ near −3.5 and a small ε₂.", "From 2.12 eV to 2.73 eV, ε₁ is negative for one polarisation and positive for another, and that is the widest of several such stretches. But to count as hyperbolic it has to be larger in size than ε₂ in both, and no such range is 0.05 eV wide. Within that stretch it comes nearest at 2.48 eV, where ε is 3.2 + 22i along a, −3.1 + 24i along b and −3.2 + 21i along c.", "The remaining notes are on the crystal's structure and ground state.", "Another structure of this formula, one from Alexandria in space group Cmmm too but with its atoms arranged differently, lies 8 meV per atom below the crystal."]}, "run_times": {"this_property": ["r²SCAN single point with independent-particle optics (6 atoms, 1,188 k-points, 594-point k-mesh for the optics, 98 bands, k·p interpolation between the k-points, spin-polarised): 3.7 min on 4 vCPUs (Intel Xeon)."]}}